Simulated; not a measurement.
{"formula": "BeTe", "space_group": "P6_3mc", "property": "lattice thermal conductivity", "of": {"temperature_K": 600}, "method": {"name": "the phonons' Boltzmann equation with three-phonon, four-phonon and isotope scattering, and wave-like tunnelling between branches, on forces from r²SCAN", "program": "The DFT code, phono3py 4.13 and FourPhonon 1.3, with our own scripts for the force constants", "known_error": "In our test of r²SCAN near 300 K on 44 crystals that are bonded in three dimensions, it lay typically 13% above single crystals' measured values and 50% above polycrystals', and one in ten was off by a factor of 2."}, "notes": ["The conductivity is a mean over directions, for the perfect lattice as it is at 0 K, whether or not that survives to this temperature.", "The force constants were fitted to the forces in 108 randomly displaced supercells, with Born charges found by perturbation theory with r²SCAN.", "The strongest bonds set the cubic forces' share, which says little of a loosely held atom.", "The carriers' medians are weighted by the heat that each mode carries, and that of the free path needn't be the product of the other two. These medians follow whichever modes still carry the heat, so more scattering can raise them.", "Branches are counted from the lowest at each wavevector.", "The phonons' mesh has 3,971 wavevectors, and a listed mode's share of the heat is that of all its equivalent wavevectors together. The modes nearest Γ also stand for the longer waves that the mesh misses, so their shares, and those of the lowest frequencies, depend on the mesh. The four-phonon rates are sampled at random, so the lifetime and share of a mode that is scattered mostly that way can be far off.", "The grains' walls are taken to scatter every phonon. The values by axis within one grain have the bulk crystal's tunnelling.", "Wavevectors q are in the reciprocal axes of the conventional cell.", "The values leave out spin–orbit coupling.", "The remaining notes are on the crystal's structure and ground state.", "The gap in r²SCAN is typically 20 to 30% too narrow, by our tests.", "With spin–orbit coupling a gap in r²SCAN is usually too narrow, so it needn't be nearer the real one than the gap without."], "structure": {"cell": {"a": 3.987, "c": 6.582}, "sites": [["Be", "2b", "1/3", "2/3", 0], ["Te", "2b", "1/3", "2/3", 0.3736]], "relaxed_in": "r²SCAN", "starting_structure": "a calculated one from the Materials Project"}, "values": {"conductivity_W_per_m_K": 29, "conductivity_by_axis_W_per_m_K": {"a": 29, "b": 29, "c": 28}, "isotopically_pure_conductivity_W_per_m_K": 38, "conductivity_in_100_nm_grains_W_per_m_K": 16, "conductivity_by_axis_within_one_100_nm_grain_W_per_m_K": {"a": 16, "b": 16, "c": 15}, "frequency_below_which_heat_is_carried_in_100_nm_grains_cm-1": {"50%": 98, "90%": 131}, "percent_of_heat_by_the_lowest_three_branches_in_100_nm_grains": 54, "lattice_thermal_diffusivity_mm2_per_s": 17, "isochoric_heat_capacity_MJ_per_m3_K": 1.74, "heat_carriers": {"median_free_path_nm": 68, "median_speed_km_per_s": 2.2, "median_lifetime_ps": 33, "percent_of_heat_capacity_that_carries_half_the_heat": 7.8}, "frequency_below_which_heat_is_carried_cm-1": {"50%": 93, "90%": 125}, "percent_of_heat_by_frequency_cm-1": {"0 to 20": 3, "20 to 40": 13, "40 to 60": 10, "60 to 80": 11, "80 to 100": 22, "100 to 120": 26, "120 to 140": 11, "over 140": 3}, "percent_of_heat_by_branch": {"1": 18, "2": 20, "3": 21, "4": 21, "5": 16, "6": 4, "7 to 12": 1}, "modes_that_carry_the_most_heat": [{"branch": 3, "at": "q = (1/19, 0, 1/11)", "equivalent_wavevectors": 12, "frequency_cm-1": 32, "speed_km_per_s": 4.6, "lifetime_ps": 140, "percent_of_heat": 2.2}, {"branch": 3, "at": "q = (1/19, 0, 0)", "equivalent_wavevectors": 6, "frequency_cm-1": 25, "speed_km_per_s": 4.8, "lifetime_ps": 210, "percent_of_heat": 2.1}, {"branch": 2, "at": "q = (1/19, 0, 1/11)", "equivalent_wavevectors": 12, "frequency_cm-1": 22, "speed_km_per_s": 3.2, "lifetime_ps": 140, "percent_of_heat": 1.1}, {"branch": 1, "at": "q = (1/19, 0, 0)", "equivalent_wavevectors": 6, "frequency_cm-1": 14, "speed_km_per_s": 2.7, "lifetime_ps": 300, "percent_of_heat": 0.9}, {"branch": 1, "at": "q = (1/19, 0, 1/11)", "equivalent_wavevectors": 12, "frequency_cm-1": 19, "speed_km_per_s": 2.7, "lifetime_ps": 160, "percent_of_heat": 0.9}, {"branch": 2, "at": "q = (1/19, 0, 0)", "equivalent_wavevectors": 6, "frequency_cm-1": 15, "speed_km_per_s": 2.8, "lifetime_ps": 230, "percent_of_heat": 0.8}, {"branch": 3, "at": "q = (0, 0, 1/11)", "equivalent_wavevectors": 2, "frequency_cm-1": 25, "speed_km_per_s": 5.3, "lifetime_ps": 180, "percent_of_heat": 0.7}, {"branch": 2, "at": "q = (1/19, 1/19, 1/11)", "equivalent_wavevectors": 12, "frequency_cm-1": 30, "speed_km_per_s": 3.0, "lifetime_ps": 110, "percent_of_heat": 0.6}], "heat_capacity_weighted_anharmonic_linewidth_percent_of_frequency": 0.81, "cubic_forces_at_classical_thermal_displacements_percent_of_harmonic": 24, "four_phonon_percent_of_heat_carrying_phonons_scattering": 27, "tunnelling_percent_of_conductivity": 0}, "ground_state": {"method": "r²SCAN", "program": "dft", "energy_above_hull_meV_per_atom": 6, "magnetic_order": "none"}, "notes_on_the_results": {"notes": ["The conductivity would be 54% higher without four-phonon scattering, and 8% lower in the relaxation-time approximation.", "Our own correction for the longest sound waves, which phono3py's mesh samples poorly, gives 4% of the conductivity.", "By the fitted force constants, the lowest optical mode at Γ is 70 cm⁻¹, moving the atoms mostly perpendicular to c, with 95% of its kinetic energy on Te; and the lowest mode of the waves that double the cell, at A, is 54 cm⁻¹, moving the atoms mostly perpendicular to c, with 94% of its kinetic energy on Te.", "A separate calculation of its harmonic spectrum, by frozen waves, found no imaginary mode at its own wavevectors.", "The remaining notes are on the crystal's structure and ground state.", "The crystal lies 6 meV per atom above another structure of this formula, one from the Materials Project in space group F-43m."]}, "run_times": {"this_property": ["Drawing of randomly displaced supercells: 1 s on 4 vCPUs (AMD EPYC).", "r²SCAN single point, 106 runs: from 10 s (16 atoms, 16 k-points) to 30 s (32 atoms, 12 k-points) on 4 vCPUs (AMD EPYC), summing to 33 min.", "r²SCAN single point, 6 runs (32 atoms): from 14 s (18 k-points) to 40 s (36 k-points) on 16 vCPUs, summing to 2.1 min.", "r²SCAN DFPT permittivity and Born charges with their ground state (4 atoms, 144 k-points, 600-point k-mesh for the density and further k-points of its own for the field's response): 29 s on 4 vCPUs (AMD EPYC).", "phono3py and FourPhonon, phonon Boltzmann transport with three-phonon scattering and randomly sampled four-phonon processes, after a fit of force constants to given forces (4 atoms, 3,971 three-phonon q-points): 3.3 min on 16 vCPUs (AMD EPYC).", "Together these used 3.7 vCPU-hours."]}}